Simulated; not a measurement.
{"formula": "TaNb4Au", "space_group": "P2/m", "property": "optical response and colour of a metal", "method": {"name": "r²SCAN", "program": "dft", "known_error": "In our tests on 21 metals, its reflectance near 633 nm missed the measured one by 4 percentage points in the median, but by 19 to 28 in copper, TiN and AuAl₂, and in an earlier test by 38 in VN."}, "notes": ["The spectrum is that of independent particles, without local fields or spin–orbit coupling. The free electrons' damping isn't calculated, but taken as 0.1 eV. The transitions between bands are smeared by 0.1 eV, and their lifetimes, which would smooth peaks and dips, are left out.", "A reflectance is a flat surface's at normal incidence, and the colour is that of its mirror reflection in daylight. They and ε are means over polarisations. The film is free-standing and has that mean ε, and the sunlight is AM1.5G. The sphere is far smaller than the wavelength, and a value for a range is a mean over photon energy.", "The lowest plasmon is taken as the first energy at which ε₁ rises through zero with an ε₂ under 2, or under 5 if that zero is sharp. The strongest peak of energy loss can lie far higher. Over 8 eV ε₁ often grazes zero, so the plasmon can be many eV wide, and another zero could have counted. Its energy hasn't been tested against measurement."], "values": {"unscreened_plasma_energy_of_free_electrons_eV": 5.0, "least_unscreened_plasma_energy_over_polarisations_eV": 4.3, "polarisation_of_plasmon_and_onset": "in the direction in which the crystal conducts best", "lowest_plasmon_eV": 14.47, "interband_onset_eV": null, "reflectance_percent": {"450 nm": 56, "550 nm": 62, "633 nm": 65, "650 nm": 65}, "permittivity_at_633_nm": {"ε1": -9.0, "ε2": 27}, "interband_ε2": {"0.5 eV": 100, "0.75 eV": 82, "1 eV": 59, "1.25 eV": 46, "1.5 eV": 35, "2 eV": 26, "3 eV": 18, "5 eV": 13}, "plasmonic_quality_−ε1/ε2_at_633_nm": 0.33, "colour_CIELAB": {"L*": 83, "a*": 0, "b*": 5, "C*": 5}, "sunlight_absorbed_by_an_opaque_piece_percent": 33, "daylight_through_a_10_nm_film_percent": 18, "width_of_hyperbolic_range_eV": 0.0, "absorption_of_a_small_sphere_in_water_um2_per_um3": {"400 to 700 nm": 13, "700 to 1350 nm": 3.3}, "mean_interband_ε2_from_800_to_2500_nm": 62}, "structure": {"cell": {"a": 2.755, "b": 4.785, "c": 8.096, "beta": 90.14}, "sites": [["Ta", "1a", 0, 0, 0], ["Nb", "2m", 0.3625, 0, 0.3304], ["Nb", "2n", 0.3363, 0.5, 0.8356], ["Au", "1f", 0, 0.5, 0.5]], "relaxed_in": "r²SCAN", "starting_structure": "a calculated one from the Alexandria database"}, "ground_state": {"method": "r²SCAN", "program": "dft", "energy_above_hull_meV_per_atom": 75, "magnetic_order": "none"}, "notes_on_the_results": {"notes": ["The free electrons' plasma energy is 5.00 eV (5.9 along a, 4.7 along c and 4.3 along b). The plasmon is given for light polarised in the direction in which the crystal conducts best. With the transitions between bands, the lowest plasmon lies at 14.47 eV, where that polarisation's ε₁ rises through zero and ε₂, with the free electrons' part, is 1.8.", "For light polarised in the direction in which the crystal conducts best, the ε₂ of the transitions between bands is already over 1 at 0.3 eV, the lowest energy that is looked at, so no onset is given. A clear window, in which it stays under 1 just above the plasmon, is looked for only where the plasmon lies under 5 eV.", "At 633 nm, depending on the polarisation, the reflectance runs from 63 to 67%, a contrast of 4 points.", "The absorption of a small sphere of it in water has no strong, clear peak between 0.5 and 5 eV, but rises to 41 μm² per μm³ by 5 eV. The sphere's plasmon needs ε₁ near −3.5 and a small ε₂."]}, "run_times": {"this_property": ["r²SCAN single point with independent-particle optics (6 atoms, 540 k-points, 135-point k-mesh for the optics, 101 bands, k·p interpolation between the k-points): 67 s on 4 vCPUs (AMD EPYC)."]}}